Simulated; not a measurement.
{"formula": "Rb2SrCdI6", "space_group": "R-3", "property": "electric field gradients and quadrupole couplings", "method": {"name": "r²SCAN+rVV10", "program": "dft", "known_error": "In our tests on 74 crystals, 83 quadrupole couplings of various elements lay typically 10% from the measured ones, and within 25% four times in five, though small ones can be far off."}, "notes": ["The gradients are for atoms at rest. Vzz is the tensor's principal value of largest size. A coupling is the size of eQVzz/h, for the isotope's tabulated quadrupole moment Q (Stone, IAEA, INDC(NDS)-0833, 2021).", "Spin–orbit coupling is left out, which can move the gradients at and beside I. In our tests it moved some heavy elements' by next to nothing, and Bi's in Bi₂Se₃ by over half.", "The remaining notes are on the crystal's structure and ground state.", "The gap of a halide in r²SCAN+rVV10 is typically 25 to 35% too narrow, by our tests.", "With spin–orbit coupling a gap in r²SCAN+rVV10 is usually too narrow, so it needn't be nearer the real one than the gap without."], "caution": "The crystal's structure or ground state is in some doubt; see the notes after the results.", "structure": {"cell": {"a": 8.677, "c": 20.217}, "sites": [["Rb", "6c", 0, 0, 0.2674], ["Sr", "3a", 0, 0, 0], ["Cd", "3b", 0, 0, 0.5], ["I", "18f", 0.0196, 0.4245, 0.2492]], "relaxed_in": "r²SCAN+rVV10", "starting_structure": "a calculated one from the Alexandria database"}, "values": {"sites": {"Rb": {"Vzz_1e21_V_per_m2": 2.09, "asymmetry": 0.0, "isotope": "87Rb", "quadrupole_coupling_size_MHz": 6.73, "highest_NQR_line_MHz": 3.37}, "Sr": {"Vzz_1e21_V_per_m2": 1.66, "asymmetry": 0.0, "isotope": "87Sr", "quadrupole_coupling_size_MHz": 12.2, "highest_NQR_line_MHz": 2.04}, "Cd": {"Vzz_1e21_V_per_m2": 0.7, "asymmetry": 0.0}, "I": {"Vzz_1e21_V_per_m2": 24.6, "asymmetry": 0.02, "Vzz_axis": "towards a neighbouring Cd", "isotope": "127I", "quadrupole_coupling_size_MHz": 409, "highest_NQR_line_MHz": 123}}}, "ground_state": {"method": "r²SCAN+rVV10", "program": "dft", "energy_above_hull_meV_per_atom": 53, "magnetic_order": "none"}, "notes_on_the_results": {"notes": ["Among the atoms of I, Vzz lies along 3 different directions.", "By Löwdin's projections, I's p orbital along the axis of Vzz holds 1.77 electrons, and the two across it 1.90 each on average. These counts move charge from anions to cations, so they compare only between sites with like neighbours, and to about 0.03 electron. In our tests an imbalance of under 0.2 electron followed the gradient poorly.", "The remaining notes are on the crystal's structure and ground state.", "The crystal's relaxation moved far from the starting structure.", "The crystal's relaxation began in space group R3 with 10 atoms in the primitive cell, and ended within 0.03 Å of the higher symmetry of space group R-3."]}, "run_times": {"this_property": ["r²SCAN+rVV10 single point with electric field gradients (10 atoms, 98 k-points): 31 s on 4 vCPUs (Intel Xeon).", "r²SCAN+rVV10 single point (10 atoms, 98 k-points): 40 s on 4 vCPUs (Intel Xeon).", "Together these used 4.7 vCPU-minutes."]}}